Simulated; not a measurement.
{"formula": "KOs2O6", "space_group": "Fd-3m", "property": "Bader charges", "method": {"name": "r²SCAN, with Bader's analysis of the density", "program": "our DFT code", "known_error": "In our tests on over 100 crystals, our DFT code's and VASP's mean charges of an element differed by 0.01 e in the median, and by about 0.3 e at most, in perchlorates, where our DFT code's match a calculation with all the electrons."}, "notes": ["A Bader charge is not an oxidation state: in a salt it's usually smaller, and in an alloy it also counts how the atoms share the space.", "Our own script averages the atoms' charges, and gives any maximum of the density on a bond between two like atoms of a non-metal or metalloid to those atoms.", "Electrons between the atoms, as in an electride, count as an atom's unless the density has a maximum there.", "The values leave out spin–orbit coupling.", "The remaining notes are on the crystal's structure and ground state.", "A real form can lie above another if it is made at high pressure or temperature. DFT can also misrank two forms, as r²SCAN puts rutile above anatase, and hcp Co above bcc.", "Without a U, r²SCAN can turn an insulating oxide or halide with moments into a metal.", "The magnetic orders were compared without spin–orbit coupling, which is strong on Os, and can change which is lowest.", "r²SCAN can give a metal moments that are too large, or that the real one lacks, and can choose the wrong order."], "caution": "The crystal's structure or ground state is in some doubt; see the notes after the results.", "structure": {"origin_choice": 2, "cell": {"a": 10.088}, "sites": [["K", "8a", 0.125, 0.125, 0.125], ["Os", "16d", 0.5, 0.5, 0.5], ["O", "48f", 0.433, 0.125, 0.125]], "relaxed_in": "r²SCAN", "starting_structure": "a measured one from the Crystallography Open Database"}, "values": {"mean_charges_e": {"K": 0.92, "Os": 2.52, "O": -0.99}, "mean_basin_volumes_Å3": {"K": 23.4, "Os": 10.2, "O": 13.9}}, "ground_state": {"method": "r²SCAN", "program": "our DFT code", "energy_above_hull_meV_per_atom": 20, "magnetic_order": "antiferromagnetic"}, "notes_on_the_results": {"notes": ["The remaining notes are on the crystal's structure and ground state.", "The crystal lies 20 meV per atom above another structure of this formula, one from the Materials Project in space group P-1.", "In its magnetic order, a distortion shifts atoms by up to 0.09 Å, which is averaged out in the structure that is given.", "Spin–orbit coupling takes the ground state's density of states at the Fermi level from 0.25 to 0.33 per eV per atom."]}, "run_times": {"this_property": ["Our DFT code, r²SCAN single point with Bader charges (36 atoms, 245 k-points, spin-polarised): 2.4 min on 16 vCPUs (AMD EPYC)."]}}